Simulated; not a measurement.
{"formula": "NbFeB2", "space_group": "Pnma", "property": "orbital make-up of the electronic states", "method": {"name": "r²SCAN, with Löwdin's projections of the states", "program": "our DFT code", "known_error": "In our tests on 61 crystals, our DFT code and VASP agreed within 0.05 eV on a centre and 1 point on a share nine times in ten, but another choice of orbitals often changes a share by 10 to 60% of itself, and typically moves a centre by 0.1 eV, or by 0.3 for an early metal's d and 0.7 for a metal's p."}, "notes": ["Our DFT code projects the states on free atoms' orbitals, made orthogonal by Löwdin's method, and our own script averages over energy, so counts and shares are approximate.", "A shell's centre is the mean energy of the middle 80% of its filled states, over all its element's atoms, and its marks are the means around their 10% and 90% points. Its count includes its share of the bonds, so a formally empty shell has one too.", "Energies are from the Fermi level, and states are counted down to −12 eV, or −17 for Nb 4d and B 2p. A shell may have gaps between its marks, so its centre is a mean and needn't be a level. Weight in a distant band can pull a mark far out, and the centre too.", "Densities of states are of both spins, and are converged to about 5%, except beside narrow peaks and in dips. Those at the Fermi level are averaged over about 0.1 eV, so beside a steep edge they take in its tail.", "The rest of the states lies in shells that aren't named, such as most elements' outer s, or in no orbital, as between the atoms. Most metals' empty p shells aren't projected on, so their neighbours' counts and shares take in part of that weight.", "The remaining notes are on the crystal's structure and ground state.", "r²SCAN puts the magnetic metals Cr, Fe and Co too low in energy beside many of their compounds, so one that has been made can seem unstable, most of all where that element is among its competing phases.", "r²SCAN can give a metal moments that are too large, or that the real one lacks, and can choose the wrong order."], "structure": {"cell": {"a": 6.159, "b": 3.077, "c": 8.272}, "sites": [["Nb", "4c", 0.1352, 0.25, 0.1345], ["Fe", "4c", 0.4911, 0.25, 0.891], ["B", "4c", 0.165, 0.25, 0.8308], ["B", "4c", 0.2493, 0.25, 0.4231]], "relaxed_in": "r²SCAN", "starting_structure": "a calculated one, made by putting other elements into a structure from the Materials Project or the Crystallography Open Database and relaxing it with the learned potential PET-OMat"}, "values": {"filled_shells": {"Nb 4d": {"electrons_per_atom": 4.1, "centre_eV": -3.56, "lower_mark_eV": -8.0, "upper_mark_eV": -0.9}, "Fe 3d": {"electrons_per_atom": 6.7, "centre_eV": -2.91, "lower_mark_eV": -5.4, "upper_mark_eV": -0.9}, "B 2p": {"electrons_per_atom": 2.6, "centre_eV": -4.83, "lower_mark_eV": -9.0, "upper_mark_eV": -1.9}}, "states_at_the_fermi_level_per_eV_per_atom": 0.21, "mean_states_per_eV_per_atom_in_ranges_from_the_fermi_level": {"−1.5 to 0 eV": 0.43, "−0.3 to 0 eV": 0.33, "0 to 0.3 eV": 0.23, "0 to 1.5 eV": 0.44}, "shares_at_the_fermi_level_percent": {"Fe 3d": 47, "Nb 4d": 36, "B 2p": 14, "the rest": 4}, "states_at_the_fermi_level_per_eV_per_atom_of_its_element": {"Nb 4d": 0.3, "Fe 3d": 0.4, "B 2p": 0.057}}, "ground_state": {"method": "r²SCAN", "program": "our DFT code", "energy_above_hull_meV_per_atom": 12, "magnetic_order": "antiferromagnetic"}, "notes_on_the_results": {"notes": ["Within 1.5 eV of the Fermi level the density of states, per eV and atom and averaged over about 0.1 eV, is highest (0.70) at the upper end of that range. Within 1.5 eV of the Fermi level it is lowest (0.19) at +0.05 eV."]}, "run_times": {"this_property": ["Our DFT code, r²SCAN single point with density of states (16 atoms, 360 k-points, 1,848-point k-mesh for the density of states, spin-polarised): 99 s on 16 vCPUs (AMD EPYC)."]}}